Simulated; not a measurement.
{"material": "ZrO2 with Lu on 6.25% of the cation sites and compensating vacancies on 1.56% of the O sites, as a (001) film at +2% biaxial strain", "series": ["ZrO2 with 2 X on cation sites and 1 anion vacancy, in a cell of 32 formula units, as a (001) film at +2% strain: the element X changes", "Fluorite oxides with 2 Lu on cation sites and 1 anion vacancy, in a cell of 32 formula units, as a (001) film at +2% strain: the host changes", "ZrO2 with 2 Lu on cation sites and 1 anion vacancy, in a cell of 32 formula units, as a (001) film: the strain changes"], "method": "Plane-wave PAW DFT in our DFT code, with static nuclei, in a neutral periodic cell of 32 formula units, Zr30Lu2O63. Structures were searched with the learned potential PET-MAD, which also proposed the steps, and relaxed on r²SCAN+rVV10's forces at the k-point (¼, ¼, ¼). Values in r²SCAN, PBEsol and LDA are each relaxed again in that functional, on its own lattice, and HSE06's are single points on the r²SCAN+rVV10 structures. Energies, gaps and charges are taken on four k-points that include Γ, after a search for lower electronic states, which also tries spin in the main method, and in the others if the gap is narrow. A gap is between the last filled and the first empty level there, a defect's included. The smooth cutoff is centred at 570 eV, or 510 eV in HSE06. The film is a bulk cell with no surfaces, whose plane is held at this strain from the same composition's stress-free polar phase (positive is tensile). It can stretch and shear out of that plane. The polar phase's long axis is a, its polar and spacer layers alternate along b, and its polar axis is c. Space groups are those of the pure oxides. Each phase was tested for a plateau by relaxing its atoms further, towards 0.001 eV/Å, and then its cell if they moved, and any fall of over 0.5 meV per formula unit was kept. The cations are in one fixed quasi-random arrangement. Coordinations are Hoppe's effective ones, with their weighted bond lengths. PET-MAD tried each compensating vacancy or guest anion on each site in turn, separately in each stress-free phase. The search for the tetragonal phase leans against forms in which Hf and Zr lose their eighth bond, and of two searches for a sevenfold phase, one that keeps it whole is preferred to one that half collapses. Each rival phase is clamped to the same plane, in the lowest of the orientations that fit it best. The polar phase has the film's named orientation, and is listed again in its own lowest one, which is the fair match for its rivals. Lattices are in the first one's axes. The orientations that are tried follow the pure phase's shape and symmetry, so with dopants or vacancies an untried one can lie lower. The other methods keep the main one's orientations, which needn't be their lowest, as the functionals differ in how far they favour a denser one. A phase that wasn't found may last in an orientation that fits less well. Two cells' levels are lined up by the mean electrostatic potential at their O atoms. There is no vibrational, surface or interface energy.", "known_errors": ["The checks against measurements give mean differences, for r²SCAN+rVV10 unless another method is named. Our marks were set beforehand. A value's is in brackets, and changes between compositions or stresses have to be within 50% of their size, with 80% going the right way.", "The polar phase's lattice constants, against measured ones of HfO2 with Ce, Y or Zr and of ZrO2: 0.6% off on 16 values (mark 1%). This met our marks.", "The HSE06 gap, against a film of Hf0.5Zr0.5O2: 6% too high on 1 value (mark 10%). This met our marks.", "The tetragonal phase's energy over the monoclinic's at 0 K, against the heats of that change in hot HfO2 and ZrO2: 28% too high on 2 values (mark 30%); the change is 98% off. This missed our marks.", "Whether the dopants with which one lab found a high remanent polarisation (Y, La, Sr, Ba, Nd, Sm and Er) favour polar over monoclinic HfO2, at 6.25%, more than those with a low one (Al, Ga, In, Mg, Co and Ni): 42 of 42 pairs go the right way. This met our marks. The order within either group wasn't tested.", "Which way HfO2's phases move with more Y, Sr, Ba, Mg or Ce, against experiment: 5 of 6 go the right way. This met our marks. The wrong one is Mg's.", "Other dopants weren't checked, nor the effects of vacancies or strain.", "VASP's r²SCAN+rVV10 differs by 6% on 23 energies (of 36 meV per formula unit on average).", "In undoped crystals, on 33 energies (of 47 meV per formula unit on average), the differences from the RPA are 6% for r²SCAN+rVV10, 33% for r²SCAN, 13% for PBEsol, 35% for LDA and 50% for HSE06.", "A doped cell's stress-free phases are searched twice, the second time harder. So a lower form may remain.", "Another quasi-random arrangement of the dopants changed 84 energies between phases by 24% on average, and 28 meV per formula unit at most."], "energy_over_the_polar_phase_meV_per_formula_unit": {"monoclinic (P2₁/c)": {"r²SCAN+rVV10": -59.9, "r²SCAN": -75.6, "PBEsol": -77.1, "LDA": -66.0, "HSE06": -91.7, "methods_agree_on_the_sign": "yes"}, "antipolar orthorhombic (Pbca)": {"r²SCAN+rVV10": -19.3, "r²SCAN": -13.2, "PBEsol": -16.9, "LDA": -20.9, "HSE06": -9.5, "methods_agree_on_the_sign": "yes"}, "best-oriented polar": {"r²SCAN+rVV10": -13.9, "r²SCAN": -13.9, "PBEsol": -13.0, "LDA": -12.7, "HSE06": -14.6, "methods_agree_on_the_sign": "yes"}}, "lowest_of_these": {"r²SCAN+rVV10": "monoclinic", "r²SCAN": "monoclinic", "PBEsol": "monoclinic", "LDA": "monoclinic", "HSE06": "monoclinic"}, "changes": {"from": "ZrO2 with Lu on 6.25% of the cation sites and compensating vacancies on 1.56% of the O sites, as a (001) film at 0% biaxial strain", "the monoclinic (P2₁/c) phase's energy over that of the polar phase in the film's named orientation, in meV per formula unit": {"r²SCAN+rVV10": -35.0, "r²SCAN": -37.5, "PBEsol": -35.9, "LDA": -36.4, "HSE06": -44.3, "methods_agree_on_the_sign": "yes"}, "the antipolar orthorhombic (Pbca) phase's energy over that of the polar phase in the film's named orientation, in meV per formula unit": {"r²SCAN+rVV10": -11.1, "r²SCAN": -8.8, "PBEsol": -10.8, "LDA": -12.6, "HSE06": -7.7, "methods_agree_on_the_sign": "yes"}, "the best-oriented polar phase's energy over that of the polar phase in the film's named orientation, in meV per formula unit": {"r²SCAN+rVV10": -13.9, "r²SCAN": -13.9, "PBEsol": -13.0, "LDA": -12.7, "HSE06": -14.6, "methods_agree_on_the_sign": "yes"}, "the polar phase's gap, in eV": {"r²SCAN+rVV10": -0.01, "r²SCAN": 0.01, "PBEsol": 0.0, "LDA": -0.01, "HSE06": -0.01, "methods_agree_on_the_sign": "too close to tell"}, "the polar phase's last filled and first empty levels, in eV": {"HSE06": [-0.03, -0.04]}}, "phases": {"polar orthorhombic (Pca2₁)": {"search": "PET-MAD relaxed 17 starts, of which 17 kept this phase, and r²SCAN+rVV10 refined 1.", "r²SCAN+rVV10": {"a_b_c_A": [5.38, 5.172, 5.046], "angles_deg": [89.8, 89.9, 90.0], "volume_per_cation_site_A3": 35.1, "by_element": {"Lu": {"coordination": 6.3, "bond_A": 2.235, "bader_charge_e": 2.21}, "Zr": {"coordination": 6.5, "bond_A": 2.154, "bader_charge_e": 2.69}, "O": {"coordination": 3.3, "bond_A": 2.158, "bader_charge_e": -1.35}}, "mean_anion_shifts_from_fluorite_A": {"tetragonal_along_a": 0.37, "polar_along_c": 0.25, "antipolar_along_c": 0.251}, "mean_stress_in_the_plane_GPa": 7.8, "rms_shift_from_the_pure_phase_A": 0.1}, "r²SCAN": {"a_b_c_A": [5.395, 5.184, 5.063], "angles_deg": [89.7, 89.9, 90.0]}, "PBEsol": {"a_b_c_A": [5.366, 5.162, 5.032], "angles_deg": [89.7, 89.9, 90.0]}, "LDA": {"a_b_c_A": [5.32, 5.127, 4.986], "angles_deg": [89.8, 89.9, 90.0]}, "gap_eV": {"r²SCAN+rVV10": 3.72, "r²SCAN": 3.81, "PBEsol": 3.34, "LDA": 3.29, "HSE06": 4.84}, "lowest_sites_found": [{"what": "anion vacancy", "bonded_sites": ["Lu", "Zr", "Zr"], "nearest_dopant_A": 2.1}]}, "monoclinic (P2₁/c)": {"search": "PET-MAD relaxed 22 starts, of which 22 kept this phase, and r²SCAN+rVV10 refined 2.", "r²SCAN+rVV10": {"a_b_c_A": [5.38, 5.172, 5.168], "angles_deg": [90.2, 99.5, 90.0], "volume_per_cation_site_A3": 35.45, "by_element": {"Lu": {"coordination": 6.3, "bond_A": 2.203, "bader_charge_e": 2.2}, "Zr": {"coordination": 6.6, "bond_A": 2.139, "bader_charge_e": 2.68}, "O": {"coordination": 3.4, "bond_A": 2.143, "bader_charge_e": -1.35}}, "mean_stress_in_the_plane_GPa": 0.0}, "r²SCAN": {"a_b_c_A": [5.395, 5.184, 5.18], "angles_deg": [90.2, 99.6, 90.0]}, "PBEsol": {"a_b_c_A": [5.366, 5.162, 5.161], "angles_deg": [90.2, 99.9, 90.0]}, "LDA": {"a_b_c_A": [5.32, 5.127, 5.121], "angles_deg": [90.2, 99.9, 90.0]}, "gap_eV": {"r²SCAN+rVV10": 3.89, "r²SCAN": 3.97, "PBEsol": 3.49, "LDA": 3.42, "HSE06": 5.01}, "last_filled_and_first_empty_levels'_shifts_from_the_polar_phase_eV": {"HSE06": [0.07, 0.23]}, "lowest_sites_found": [{"what": "anion vacancy", "bonded_sites": ["Lu", "Zr", "Zr"], "nearest_dopant_A": 2.1}]}, "antipolar orthorhombic (Pbca)": {"search": "PET-MAD relaxed 18 starts, of which 18 kept this phase, and r²SCAN+rVV10 refined 1.", "r²SCAN+rVV10": {"a_b_c_A": [5.38, 5.172, 4.967], "angles_deg": [89.9, 90.3, 90.0], "volume_per_cation_site_A3": 34.55, "by_element": {"Lu": {"coordination": 6.4, "bond_A": 2.234, "bader_charge_e": 2.21}, "Zr": {"coordination": 6.7, "bond_A": 2.159, "bader_charge_e": 2.69}, "O": {"coordination": 3.4, "bond_A": 2.16, "bader_charge_e": -1.35}}, "mean_stress_in_the_plane_GPa": 6.5}, "r²SCAN": {"a_b_c_A": [5.395, 5.184, 4.981], "angles_deg": [89.9, 90.3, 90.0]}, "PBEsol": {"a_b_c_A": [5.366, 5.162, 4.956], "angles_deg": [89.9, 90.3, 90.0]}, "LDA": {"a_b_c_A": [5.32, 5.127, 4.918], "angles_deg": [89.9, 90.3, 90.0]}, "gap_eV": {"r²SCAN+rVV10": 3.79, "r²SCAN": 3.9, "PBEsol": 3.41, "LDA": 3.34, "HSE06": 4.96}, "last_filled_and_first_empty_levels'_shifts_from_the_polar_phase_eV": {"HSE06": [-0.08, 0.03]}, "lowest_sites_found": [{"what": "anion vacancy", "bonded_sites": ["Lu", "Zr", "Zr"], "nearest_dopant_A": 2.0}]}, "tetragonal (P4₂/nmc)": {"search": "PET-MAD relaxed 1 start, of which 0 kept this phase, and r²SCAN+rVV10 refined 1.", "not_found": "In r²SCAN+rVV10 it distorted past our own limits for counting it as that phase. It ended 0.49 Å rms from the pure tetragonal phase, with 0 atoms over 0.7 Å from its sites, and 17% of the way to the antipolar phase. That end lies at -2.4 meV per formula unit from the polar phase."}, "best-oriented polar": {"search": "PET-MAD relaxed 18 starts, of which 18 kept this phase, and r²SCAN+rVV10 refined 2.", "r²SCAN+rVV10": {"a_b_c_A": [5.38, 5.172, 5.012], "angles_deg": [89.7, 90.2, 90.0], "volume_per_cation_site_A3": 34.87, "by_element": {"Lu": {"coordination": 6.3, "bond_A": 2.232, "bader_charge_e": 2.21}, "Zr": {"coordination": 6.5, "bond_A": 2.15, "bader_charge_e": 2.69}, "O": {"coordination": 3.3, "bond_A": 2.154, "bader_charge_e": -1.35}}, "mean_stress_in_the_plane_GPa": 5.7}, "r²SCAN": {"a_b_c_A": [5.395, 5.184, 5.027], "angles_deg": [89.7, 90.2, 90.0]}, "PBEsol": {"a_b_c_A": [5.366, 5.162, 4.999], "angles_deg": [89.7, 90.2, 90.0]}, "LDA": {"a_b_c_A": [5.32, 5.127, 4.959], "angles_deg": [89.7, 90.2, 90.0]}, "gap_eV": {"r²SCAN+rVV10": 3.77, "r²SCAN": 3.85, "PBEsol": 3.39, "LDA": 3.35, "HSE06": 4.9}, "last_filled_and_first_empty_levels'_shifts_from_the_polar_phase_eV": {"HSE06": [-0.02, 0.04]}}, "non-polar orthorhombic (Pbcn)": {"not_found": "It wasn't found without stress, so it wasn't tried as a film."}}, "r²SCAN+rVV10_structure_of_the_polar_phase": {"cell_A": [[10.76, 0.0, 0.0], [0.0, 10.345, 0.0], [0.013, 0.043, 10.092]], "fractional_positions": {"Lu": "0.0128 0.0054 0.0018; 0.2288 0.5218 0.2590", "Zr": "0.0143 0.0081 0.4983; 0.9846 0.2450 0.2490; 0.9833 0.2429 0.7504; 0.0152 0.5072 0.0010; 0.0148 0.5063 0.5029; 0.9843 0.7443 0.2481; 0.9844 0.7416 0.7516; 0.2333 0.0091 0.2524; 0.2328 0.0037 0.7453; 0.2581 0.2310 0.9807; 0.2639 0.2425 0.4997; 0.2359 0.5069 0.7505; 0.2639 0.7436 0.9992; 0.2655 0.7453 0.5032; 0.5148 0.0070 0.0027; 0.5160 0.0040 0.5033; 0.5021 0.2365 0.2581; 0.4871 0.2426 0.7504; 0.5129 0.5081 0.9971; 0.5119 0.5102 0.4961; 0.4845 0.7436 0.2490; 0.4859 0.7421 0.7510; 0.7407 0.0060 0.2502; 0.7358 0.0071 0.7526; 0.7652 0.2436 0.0006; 0.7666 0.2430 0.5013; 0.7342 0.5105 0.2495; 0.7340 0.5073 0.7483; 0.7664 0.7404 0.9965; 0.7662 0.7435 0.5006", "O": "0.1459 0.1471 0.1253; 0.1112 0.1428 0.3734; 0.1384 0.1390 0.6214; 0.1172 0.1446 0.8681; 0.0748 0.4030 0.1731; 0.1760 0.4043 0.4346; 0.0668 0.4077 0.6812; 0.1850 0.4070 0.9310; 0.1302 0.6530 0.1227; 0.1092 0.6449 0.3785; 0.1411 0.6394 0.6257; 0.1110 0.6358 0.8733; 0.0701 0.9104 0.1899; 0.1856 0.9120 0.4316; 0.0678 0.9051 0.6747; 0.1843 0.9024 0.9196; 0.3903 0.1408 0.1217; 0.3655 0.1120 0.3726; 0.3914 0.1120 0.6230; 0.3626 0.1017 0.8713; 0.4189 0.3544 0.4034; 0.3179 0.3414 0.6756; 0.4253 0.3446 0.9260; 0.3873 0.6088 0.1252; 0.3653 0.6202 0.3801; 0.3893 0.6080 0.6273; 0.3612 0.6110 0.8749; 0.3216 0.8513 0.1717; 0.4331 0.8471 0.4253; 0.3217 0.8434 0.6757; 0.4355 0.8421 0.9278; 0.6427 0.1398 0.1287; 0.6167 0.1381 0.3806; 0.6411 0.1409 0.6288; 0.6084 0.1407 0.8789; 0.5577 0.4043 0.1705; 0.6737 0.4007 0.4193; 0.5662 0.4042 0.6697; 0.6776 0.4048 0.9220; 0.6365 0.6404 0.1240; 0.6107 0.6404 0.3735; 0.6379 0.6392 0.6227; 0.6125 0.6406 0.8731; 0.5670 0.9119 0.1800; 0.6834 0.9058 0.4267; 0.5688 0.9062 0.6774; 0.6804 0.9084 0.9292; 0.8860 0.1158 0.1292; 0.8624 0.1094 0.3776; 0.8900 0.1098 0.6255; 0.8573 0.1139 0.8733; 0.8165 0.3485 0.1750; 0.9285 0.3454 0.4251; 0.8185 0.3453 0.6739; 0.9324 0.3423 0.9274; 0.8860 0.6083 0.1243; 0.8591 0.6092 0.3745; 0.8887 0.6105 0.6250; 0.8599 0.6030 0.8739; 0.8191 0.8439 0.1732; 0.9315 0.8437 0.4269; 0.8169 0.8433 0.6768; 0.9277 0.8334 0.9234"}}, "run_times": ["one phase's search with PET-MAD, and its r²SCAN+rVV10 relaxations in our DFT code, 10 runs (95 atoms): 567 to 3,519 s each on 4 vCPUs (AMD EPYC).", "tighter r²SCAN+rVV10 relaxations of the phases in our DFT code, 5 runs (95 atoms): 46 to 254 s each on 8 vCPUs (AMD EPYC 9755, Intel Xeon).", "one phase's r²SCAN+rVV10 relaxations in our DFT code as a clamped film, with starts and steps from PET-MAD, 5 runs (95 atoms): 155 to 295 s each on 8 vCPUs (AMD EPYC, AMD EPYC 9755, Intel Xeon).", "r²SCAN+rVV10 single points in our DFT code, with a search for lower electronic states and Bader charges (95 atoms): 1,719 s on 8 vCPUs (AMD EPYC 9755).", "the phases, bands and saddle relaxed again in r²SCAN, in our DFT code, with steps from PET-MAD (95 atoms): 2,415 s on 8 vCPUs (AMD EPYC 9755).", "tighter r²SCAN relaxations of the phases in our DFT code (95 atoms): 195 s on 8 vCPUs (AMD EPYC 9755).", "r²SCAN single points in our DFT code, with a search for lower electronic states (95 atoms): 618 s on 8 vCPUs (AMD EPYC 9755).", "the phases, bands and saddle relaxed again in PBEsol, in our DFT code, with steps from PET-MAD (95 atoms): 4,096 s on 8 vCPUs (AMD EPYC 9755).", "tighter PBEsol relaxations of the phases in our DFT code (95 atoms): 167 s on 8 vCPUs (AMD EPYC 9755).", "PBEsol single points in our DFT code, with a search for lower electronic states (95 atoms): 147 s on 8 vCPUs (AMD EPYC 9755).", "the phases, bands and saddle relaxed again in LDA, in our DFT code, with steps from PET-MAD (95 atoms): 1,448 s on 8 vCPUs (AMD EPYC 9755).", "tighter LDA relaxations of the phases in our DFT code (95 atoms): 139 s on 8 vCPUs (AMD EPYC 9755).", "LDA single points in our DFT code, with a search for lower electronic states (95 atoms): 170 s on 8 vCPUs (AMD EPYC 9755).", "HSE06 single points in our DFT code, with a search for lower electronic states, 3 runs (95 atoms): 13 to 59 s each on one H100."]}